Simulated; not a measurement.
{"formula": "La3CuGeSe7", "space_group": "P6_3", "property": "a calculation that gave no result", "of": "the paramagnet's gap, local moments and mass enhancement, from its d electrons' repulsion", "method": {"name": "DFT+DMFT, starting from the crystal as relaxed in r²SCAN+rVV10", "program": "Quantum ESPRESSO 7.5", "settings": {"double_counting": "fixed", "kelvin": 600, "anion_u": true}, "in_general": "Dynamical mean-field theory solves open d shells' density–density repulsion by quantum Monte Carlo, without magnetic order, spin–orbit coupling or correlations between atoms. It starts from DFT, with a fixed U lowering anions' p levels. U is from linear response (±0.5 eV), and J 70% of the atom's. Gaps are mostly within 1 eV of measurement (Fe₂O₃'s is nearly doubled), γ within about threefold. Some Mott insulators stay metallic. Its bands are r²SCAN's, or PBEsol's if that loop fails, lets a d count run away or loses a high spin. In our tests its gaps on r²SCAN's and PBEsol's bands differed by up to about 0.8 eV, either way. On r²SCAN's its γ was lower in 9 of 10 metals, typically by 15%, and so further below measurement in 8. On r²SCAN's bands over a third of the high-spin oxides of Mn, Fe and Co didn't settle, and so got no values. On PBEsol's, the fluoride MnF₂'s gap is 2 to 4 eV too narrow. Quantum ESPRESSO gives the bands and U. TRIQS gives the orbitals and lattice sums, and w2dynamics the Monte Carlo, which TRIQS repeats. Our own scripts run the loop, fit the self-energy, and derive gaps, masses and γ."}, "notes": ["Its times may leave out other runs that it had begun."], "structure": {"cell": {"a": 10.718, "c": 6.154}, "sites": [["La", "6c", 0.1306, 0.3562, 0], ["Cu", "2a", 0, 0, 0.0274], ["Ge", "2b", "1/3", "2/3", 0.4147], ["Se", "2b", "1/3", "2/3", 0.7924], ["Se", "6c", 0.0926, 0.2524, 0.5165], ["Se", "6c", 0.1006, 0.5797, 0.2644]], "relaxed_in": "r²SCAN+rVV10", "starting_structure": "a measured one from the Crystallography Open Database"}, "notes_on_the_results": {"notes": ["In PBEsol without spin, the d shell of Cu has under 0.25 states in the nearest 1.5 eV of the filled bands or of the empty ones. That is this method's cut-off, so it finds no open shell to correlate."]}, "run_times": {"this_calculation": ["Quantum ESPRESSO, PBEsol ground state with its orbital projections (24 atoms): 94 s on 16 vCPUs (AMD EPYC)."]}}